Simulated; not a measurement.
{"formula": "Ho(CH3ON)2(HCO2)3", "space_group": "C2", "property": "refractive index and optical absorption", "method": {"name": "r²SCAN by independent particles, moved to HSE06's gap, without excitons, local fields, phonons or spin–orbit coupling", "program": "our DFT code"}, "notes": ["The 4f electrons of Ho are held in the core, so every transition from or to them is missing, and the real crystal can absorb light below these onsets.", "The onsets share the error of HSE06's gap. In our tests on 19 crystals other than halides to which it gave over 6 eV, HSE06 missed the measured gap, mostly an edge of absorption, by 0.65 eV on average, and was usually too narrow.", "Coordinates of k are in the reciprocal axes of the conventional cell.", "The remaining notes are on the crystal's structure and ground state.", "Another structure of this formula may hold other molecules, as an isomer does, and then isn't a form of the same compound.", "Ho is calculated as trivalent, with its 4f electrons held in the core, so their moment and levels are left out. Its PAW file is pslibrary's, regenerated with an added f projector that was set by agreement with VASP.", "The gap in r²SCAN is usually too narrow, but the 4f levels that are left out, above all Pr's and Tb's, can really lie inside a wide gap, and make the real one narrower still."], "caution": "The crystal's structure or ground state is in some doubt; see the notes after the results.", "structure": {"cell": {"a": 11.24, "b": 7.048, "c": 6.506, "beta": 108.93}, "sites": [["N", "4c", 0.151, 0, 0.9692], ["H", "2a", 0, 0.6039, 0], ["H", "4c", 0.0113, 0.978, 0.681], ["H", "4c", 0.1249, 0.1371, 0.9736], ["H", "4c", 0.1872, 0.148, 0.3881], ["H", "4c", 0.2197, 0.941, 0.0965], ["Ho", "2b", 0, 0.5179, 0.5], ["C", "2a", 0, 0.449, 0], ["C", "4c", 0.0884, 0.9002, 0.7979], ["C", "4c", 0.2386, 0.2195, 0.5421], ["O", "4c", 0.004, 0.3652, 0.831], ["O", "4c", 0.1116, 0.7322, 0.7652], ["O", "4c", 0.1473, 0.6857, 0.3713], ["O", "4c", 0.1755, 0.3309, 0.619]], "relaxed_in": "r²SCAN", "starting_structure": "a measured one from the Crystallography Open Database"}, "values": {"refractive_index_at_long_wavelengths": 1.61, "electronic_permittivity": 2.58, "refractive_index_at_589_nm": 1.62, "refractive_index_at_589_nm_by_polarisation": {"at 24° from a": 1.59, "at 43° from c": 1.64, "along b": 1.64}, "birefringence_at_long_wavelengths": 0.042, "birefringence_at_589_nm": 0.044, "abbe_number": 51, "onset_of_direct_absorption_at_1_per_μm_eV": 6.49, "onset_above_band_gap_eV": 0.07, "onset_of_direct_absorption_at_10_per_μm_eV": 6.78, "direct_absorption_at_589_nm_per_μm": 0, "efficiency_of_an_ideal_solar_cell_0.5_μm_thick_by_direct_absorption_percent": 0.0}, "ground_state": {"method": "r²SCAN", "program": "our DFT code", "energy_above_hull_meV_per_atom": 121, "magnetic_order_without_4f_moments": "none"}, "notes_on_the_results": {"notes": ["Every transition is moved up by 1.29 eV, which makes the least direct gap 6.49 eV, as in HSE06. The band gap in HSE06 is 6.43 eV, and without phonons nothing is absorbed between the two.", "The transition across r²SCAN's least direct gap, at a point near k = (0.99, 0.39, −0.5), is weak: its Kane energy 2|p|²/m is 0.12 eV, as a mean over polarisations. The first transition at that point whose mean Kane energy is 1 eV or more lies 1.64 eV higher.", "Some polarisation reaches 1 per μm at 6.49 eV, and at 6.58 eV all of them do, a spread of 0.10 eV. The first polarisation lies perpendicular to the ab plane and the last at 9° from a, 81° apart.", "Up to 13 eV, the mean ε₂, smoothed, has peaks of 3.2 at 8.0 eV and 2.8 at 10.9 eV.", "The remaining notes are on the crystal's structure and ground state.", "Another structure of this formula, one from the Materials Project in space group C222_1, lies 7 meV per atom below the crystal."], "on_the_method": {"known_error": "We have no test with 4f electrons held in the core, and in our tests on 54 other crystals with direct gaps over 1.2 eV, it missed the refractive index measured below the gap by 3% on average."}}, "run_times": {"this_property": ["Our DFT code, HSE06 single point with band energies (25 atoms, 3×3×3 k-mesh, bands at 7 k-points): 1.7 min on 16 vCPUs (AMD EPYC).", "Our DFT code, r²SCAN single point with independent-particle optics, 2 runs (25 atoms, 75 k-points): 33 s (1 k-point for the optics, 46 empty bands) and 4.9 min (66 empty bands) on 4 vCPUs (AMD EPYC).", "Together these used 48 vCPU-minutes."]}}